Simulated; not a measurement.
{"formula": "Ti2Ni9Pd", "space_group": "P4/mmm", "property": "relaxed structure and formation energy", "method": {"name": "r²SCAN", "program": "dft", "known_error": "On magnetic metals in our tests, it missed measured formation enthalpies by 0.08 eV per atom and volumes by 2% on average. Its competing phases and elements may have used any of our builds. Put on one zero, their energies agreed within 0.13 meV per atom in nine of ten, but about one magnetic run in fifty ended in another state."}, "notes": ["A learned potential took the relaxation's first steps, and DFT finished it. No distortion of lower symmetry was looked for, except any that an order of spins or orbitals brings, so the crystal may be unstable against one.", "The hull is built from a list of measured and predicted phases of these elements, in the same method. Most of those were relaxed by a learned potential and then loosely by DFT, which in a few left the potential's cell as it was.", "In our tests the cohesive energies of 22 transition metals missed by 0.4 eV per atom on average, and a compound carries its elements' errors in proportion.", "The states at the Fermi level are averaged over about 0.1 eV.", "A label such as Ni1 counts that element's sites, in the structure's order.", "The formation energy is relative to ω-Ti (lower in r²SCAN than its usual form), ferromagnetic fcc Ni and fcc Pd (ferromagnetic in r²SCAN, unlike the real metal; the moments lower that metal by about 10 meV per Pd atom).", "Our list of phases has no other structure of this formula, so none was compared.", "r²SCAN can give a metal moments that are too large, or that the real one lacks, and can choose the wrong order."], "caution": "Some of these results are doubtful; see the notes after them.", "structure": {"cell": {"a": 3.583, "c": 10.754}, "sites": [["Ti", "2g", 0, 0, 0.3323], ["Ni", "1c", 0.5, 0.5, 0], ["Ni", "2e", 0, 0.5, 0.5], ["Ni", "2h", 0.5, 0.5, 0.3364], ["Ni", "4i", 0, 0.5, 0.1713], ["Pd", "1a", 0, 0, 0]], "relaxed_in": "r²SCAN", "before_relaxation": {"source": "a calculated one from the Alexandria database", "space_group": "P4/mmm", "cell": {"a": 3.617, "c": 10.883}, "sites": [["Ti", "2g", 0, 0, 0.3323], ["Ni", "1c", 0.5, 0.5, 0], ["Ni", "2e", 0, 0.5, 0.5], ["Ni", "2h", 0.5, 0.5, 0.3364], ["Ni", "4i", 0, 0.5, 0.1725], ["Pd", "1a", 0, 0, 0]]}}, "values": {"formation_energy_eV_per_atom": -0.263, "energy_above_hull_meV_per_atom": 69, "cohesive_energy_eV_per_atom": 4.88, "band_gap_eV": 0.0, "states_at_fermi_level_per_eV_per_atom": 0.85, "unenhanced_sommerfeld_coefficient_mJ_per_K2_per_mol_of_atoms": 2.01, "density_g_per_cm3": 8.78, "volume_Å3_per_atom": 11.51, "magnetic_order": "ferromagnetic", "kind_of_order_is_decided_in_this_method": false, "net_moment_μB_per_formula_unit": 2.02, "dimensions_of_bonding": 3, "is_polar": false, "nearest_neighbours_Å": {"Ti–Ni": 2.49, "Ni–Ni": 2.51, "Ni–Pd": 2.53}, "neighbours": {"Ti": "12 Ni (4 at 2.49, 4 at 2.53 and 4 at 2.54 Å) [cuboctahedron]", "Ni1": "4 Pd at 2.53 Å and 8 Ni at 2.57 Å [cuboctahedron]", "Ni2": "8 Ni (4 at 2.51 and 4 at 2.53 Å) and 4 Ti at 2.54 Å [cuboctahedron]", "Ni3": "8 Ni (4 at 2.51 and 4 at 2.52 Å) and 4 Ti at 2.53 Å [cuboctahedron]", "Ni4": "2 Ti at 2.49 Å, 8 Ni (2 at 2.52, 4 at 2.53 and 2 at 2.57 Å) and 2 Pd at 2.57 Å [cuboctahedron]", "Pd": "12 Ni (4 at 2.53 and 8 at 2.57 Å) [cuboctahedron]"}, "shortest_distances_of_other_pairs_Å": {"Ti–Pd": 3.57, "Ti–Ti": 3.58, "Pd–Pd": 3.58}, "lowest_mixture_of_other_formulas": [{"formula": "TiNi3", "space_group": "P6_3/mmc", "share_of_atoms": 0.556, "formation_energy_eV_per_atom": -0.465, "structure_is_from": "the Materials Project"}, {"formula": "Ni", "share_of_atoms": 0.333}, {"formula": "TiPd3", "space_group": "P6_3/mmc", "share_of_atoms": 0.111, "formation_energy_eV_per_atom": -0.658, "structure_is_from": "the Materials Project"}], "energy_above_that_mixture_meV_per_atom": 69}, "notes_on_the_results": {"notes": ["The magnetic order is undecided, since the lowest states are too close to rank with confidence."]}, "run_times": {"relaxation_and_ground_state": ["The learned potential PET-OMat, first guess at the structure, which DFT may not use (12 atoms): 7 s on 4 vCPUs (AMD EPYC).", "r²SCAN single point, 8 runs (12 atoms): from 11 s (324 k-points, light settings) to 40 s (324 k-points, spin-polarised, light settings) on 4 vCPUs, summing to 3.4 min.", "r²SCAN single point, 12 runs (spin-polarised): from 10 s (12 atoms, 324 k-points, light settings) to 2.0 min (24 atoms, 200 k-points, light settings) on 16 vCPUs, summing to 6.7 min.", "r²SCAN relaxation, 2 runs (spin-polarised, 4 steps): 9 s (12 atoms, 288 k-points) and 38 s (24 atoms, 162 k-points) on 16 vCPUs (AMD EPYC).", "r²SCAN single point, 4 runs (24 atoms, spin-polarised, light settings): from 1.8 min (192 k-points) to 2.2 min (200 k-points) on 16 vCPUs (AMD EPYC), summing to 8.0 min.", "r²SCAN single point with band energies (12 atoms, 800 k-points, bands at 170 k-points, spin-polarised): 27 s on 16 vCPUs (Intel Xeon).", "Together these used 4.5 vCPU-hours."]}}